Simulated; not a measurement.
{"formula": "LiPaSb2S6", "space_group": "R3", "property": "effective masses", "method": {"name": "r²SCAN+rVV10 without spin–orbit coupling or phonons, as the bare bands' conductivity masses, averaged over each edge's carriers at 300 K", "program": "The DFT code and BoltzTraP2 26.3.1"}, "notes": ["A carrier's mass is the harmonic mean over directions.", "The distance to the next band is the least at one k-point, among the states within 0.1 eV of the edge.", "In reality an actinide's 5f bands are much changed by spin–orbit coupling and by correlation, which are left out, so the figures for any edge that is made of them are only a rough guide.", "Coordinates of k are in the reciprocal axes of the conventional cell.", "The remaining notes are on the crystal's structure and ground state.", "Few compounds of Pa have been made, so a missing competing phase is likelier than usual.", "The gap in r²SCAN+rVV10 is typically 20 to 30% too narrow, by our tests.", "With spin–orbit coupling a gap in r²SCAN+rVV10 is usually too narrow, so it needn't be nearer the real one than the gap without."], "caution": "Some of these results are doubtful; see the notes after them.", "values": {"electron_mass_mₑ": 22, "electron_masses_by_direction_mₑ": {"in the ab plane": 21, "along c": 25}, "electron_density_of_states_mass_mₑ": 22, "effective_density_of_conduction_states_at_300_K_per_cm3": 2.6e+21, "conduction_bottom_at": "near k = (0.26, 0.45, 0.61)", "distance_to_the_next_conduction_band_eV": 0.0, "hole_mass_mₑ": 1.6, "hole_masses_by_direction_mₑ": {"in the ab plane": 1.3, "along c": 2.9}, "hole_density_of_states_mass_mₑ": 1.6, "effective_density_of_valence_states_at_300_K_per_cm3": 4.9e+19, "valence_top_at": "Γ", "distance_to_the_next_valence_band_eV": 0.06}, "structure": {"cell": {"a": 6.932, "c": 18.166}, "sites": [["Li", "3a", 0, 0, 0], ["Pa", "3a", 0, 0, 0.4886], ["Sb", "3a", 0, 0, 0.3044], ["Sb", "3a", 0, 0, 0.8101], ["S", "9b", 0.0583, 0.6957, 0.0589], ["S", "9b", 0.0634, 0.3535, 0.5623]], "relaxed_in": "r²SCAN+rVV10", "starting_structure": "a calculated one from the Alexandria database"}, "ground_state": {"method": "r²SCAN+rVV10", "program": "dft", "energy_above_hull_meV_per_atom": 71, "magnetic_order": "none"}, "notes_on_the_results": {"notes": ["HSE06 puts the conduction bottom near k = (0, 0, 0.3), so the electrons' masses may differ from these."], "on_the_method": {"known_error": "We have no test on bands as narrow as its electrons', whose masses depend strongly on the functional, and whose real carriers often hop as small polarons."}}, "run_times": {"this_property": ["r²SCAN+rVV10 single point with band energies, 3 runs (10 atoms, 50 k-points): from 10 s (bands at 1 k-point) to 20 s (bands at 40 k-points) on 4 vCPUs (Intel Xeon), summing to 44 s.", "r²SCAN+rVV10 single point with band energies, 4 runs (10 atoms, 50 k-points): from 16 s (bands at 291 k-points) to 40 s (bands at 320 k-points) on 16 vCPUs (Intel Xeon), summing to 1.8 min.", "BoltzTraP2, band interpolation and Boltzmann transport (10 atoms, 7 bands, 506 irreducible k-points): 17 s on 4 vCPUs (Intel Xeon).", "Together these used 33 vCPU-minutes."]}}